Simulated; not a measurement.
{"formula": "Mn2VF8", "space_group": "I-42m", "property": "band gap and magnetic moments under pressure", "method": {"name": "r²SCAN+U (U = 1.7 eV on Mn and 1 eV on V), from cells of slightly less and more volume with the shape and atoms relaxed, at 0 K", "program": "dft", "known_error": "In our tests of r²SCAN on nine mostly stiff crystals without moments, the gap's dE/d ln V was on average 1.0 eV from the measured one and its dE/dP 7 meV per GPa, though a soft crystal's error per GPa can be many times that, and those tests say nothing of a magnet's slopes."}, "notes": ["The remaining notes are on the crystal's structure and ground state.", "In our tests on five chlorides and bromides, the gap in r²SCAN with a U was up to 1.5 eV too narrow. We have tested no fluoride, whose gap may be several eV too narrow.", "r²SCAN+U can choose the wrong magnetic order, or give one to a crystal that really has none."], "caution": "Some of these results are doubtful; see the notes after them.", "structure": {"cell": {"a": 4.825, "c": 10.587}, "sites": [["Mn", "4e", 0, 0, 0.3263], ["V", "2a", 0, 0, 0], ["F", "8i", 0.1846, 0.1846, 0.1675], ["F", "8i", 0.2412, 0.2412, 0.4421]], "relaxed_in": "r²SCAN+U (U = 1.7 eV on Mn and 1 eV on V)", "starting_structure": "a calculated one from the Open Quantum Materials Database"}, "values": {"gap_slope_with_pressure_meV_per_GPa": -23.6, "gap_slope_with_log_volume_eV": 2.83, "least_direct_gap_slope_with_log_volume_eV": null, "log_moment_slope_with_log_volume": 0.02, "hydrostatic_bulk_modulus_GPa": 120}, "ground_state": {"method": "r²SCAN+U", "program": "dft", "energy_above_hull_meV_per_atom": 86, "band_gap_eV": 0.77, "magnetic_order": "ferromagnetic"}, "notes_on_the_results": {"notes": ["With 2% less and more volume (steps of 0.02 in ln V), and the shape and atoms relaxed, in the same magnetic order, the pressure changes by +2.52 and −2.27 GPa, which is a bulk modulus of 120 GPa. Each 1% of volume changes a by 0.35% and c by 0.31%.", "The r²SCAN+U gap changes by −55 meV when squeezed and by +58 meV when stretched, so dE/d ln V is 2.83 eV and dE/dP is −23.6 meV per GPa.", "The least direct gap changes by −32 meV when squeezed and by +8 meV when stretched. Those make no single slope. The squeezed side alone gives a dE/d ln V of 1.62 eV and the stretched side 0.38, and neither counts as a result.", "The integral of the spin density's size, which is 1.01 μB per atom, changes by −0.05% when squeezed and by +0.05% when stretched, so d ln m/d ln V is 0.02. The net moment doesn't change.", "In this method a strain lowers the structure's energy, so it is mechanically unstable, and these results are for it with its symmetry kept.", "The remaining notes are on the crystal's structure and ground state.", "The crystal's relaxation began in space group I-4 with 11 atoms in the primitive cell, and ended within 0.03 Å of the higher symmetry of space group I-42m."]}, "run_times": {"this_property": ["r²SCAN+U relaxation in a fixed cell, 5 runs (11 atoms, 432 k-points, spin-polarised): from 17 s (1 step) to 34 s (4 steps) on 16 vCPUs, summing to 2.1 min.", "r²SCAN+U single point with band energies, 3 runs (11 atoms, 432 k-points, spin-polarised): from 9 s (bands at 37 k-points) to 16 s (bands at 36 k-points) on 16 vCPUs, summing to 38 s.", "Together these used 43 vCPU-minutes."]}}